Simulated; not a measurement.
{"formula": "K2PbZn2S4", "space_group": "C2/m", "property": "band gap", "method": {"name": "HSE06, without phonons or spin–orbit coupling, but for the values that name the coupling", "program": "dft", "known_error": "In our tests on 56 compounds of Tl, Pb or Bi, HSE06 without spin–orbit coupling missed the measured gap by 0.5 eV on average, and was usually too wide."}, "notes": ["HSE06's band edges were sought on its k-mesh, at points where the ground state's bands lie at or near their edges, and where its own levels pointed to a narrower gap. So a place that symmetry doesn't fix is usually taken from those bands, and is only rough.", "The change that spin–orbit coupling makes to the gap is from HSE06 made self-consistent with it.", "In our tests on 16 gaps under 4 eV, HSE06 with the coupling was 0.2 eV narrower than measured on average, and it can be 1 eV narrower in an ionic crystal.", "Coordinates of k are in the reciprocal axes of the conventional cell."], "structure": {"cell": {"a": 15.568, "b": 3.975, "c": 7.662, "beta": 111.69}, "sites": [["K", "4i", 0.124, 0, 0.537], ["Pb", "2a", 0, 0, 0], ["Zn", "4i", 0.3268, 0, 0.0237], ["S", "4i", 0.2115, 0, 0.1704], ["S", "4i", 0.4702, 0, 0.2504]], "relaxed_in": "r²SCAN+rVV10", "starting_structure": "a calculated one from the Alexandria database"}, "values": {"band_gap_eV": 2.26, "gap_type": "indirect", "valence_top_at": "near k = (1, 0.16, −0.5)", "conduction_bottom_at": "zone-boundary point k = (0, 0, 0.5)", "least_direct_gap_eV": 2.46, "least_direct_gap_at": "near k = (0, 0.11, 0.5)", "band_gap_with_spin_orbit_eV": 2.04, "least_direct_gap_with_spin_orbit_eV": 2.25}, "ground_state": {"method": "r²SCAN+rVV10", "program": "dft", "energy_above_hull_meV_per_atom": 30, "band_gap_eV": 1.83, "band_gap_with_spin_orbit_eV": 1.62, "magnetic_order": "none"}, "run_times": {"this_property": ["HSE06 single point with band energies, 2 runs (9 atoms): 17 s (20 k-points, bands at 3 k-points) and 29 s (48 k-points, bands at 4 k-points) on 16 vCPUs (Intel Xeon).", "HSE06+SOC single point with band energies (9 atoms, 20 k-points, bands at 3 k-points): 60 s on 16 vCPUs (Intel Xeon).", "Together these used 28 vCPU-minutes."]}}